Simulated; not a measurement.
{"formula": "Sc5Co4Sn", "space_group": "P4/mmm", "property": "relaxed structure and formation energy", "method": {"name": "r²SCAN", "program": "dft", "known_error": "On magnetic metals in our tests, it missed measured formation enthalpies by 0.08 eV per atom and volumes by 2% on average. Its competing phases and elements may have used any of our builds. Put on one zero, their energies agreed within 0.13 meV per atom in nine of ten, but about one magnetic run in fifty ended in another state."}, "notes": ["A learned potential took the relaxation's first steps, and DFT finished it. No distortion of lower symmetry was looked for, except any that an order of spins or orbitals brings, so the crystal may be unstable against one.", "The values with spin–orbit coupling rest on a further run, with no atom moved and the spins started along c. All the others leave it out.", "The hull is built from a list of measured and predicted phases of these elements, in the same method. Most of those were relaxed by a learned potential and then loosely by DFT, which in a few left the potential's cell as it was.", "In our tests the cohesive energies of 22 transition metals missed by 0.4 eV per atom on average, and a compound carries its elements' errors in proportion.", "The states at the Fermi level are averaged over about 0.1 eV.", "A label such as Sc1 counts that element's sites, in the structure's order.", "The formation energy is relative to hcp Sc (ferromagnetic in r²SCAN, unlike the real metal; the moments lower that metal by about 40 meV per Sc atom), ferromagnetic fcc Co (lower in r²SCAN than its usual form) and grey Sn.", "Our list of phases has no other structure of this formula, so none was compared.", "r²SCAN puts the magnetic metals Cr, Fe and Co too low in energy beside many of their compounds, so one that has been made can seem unstable, most of all where that element is among its competing phases. In our tests, the formation energies of CoSb, Co₂P, Zr₂Co, HfCo₂, FeGe, FeSi and Cr₃Si lay about 0.1 to 0.2 eV per atom above measured ones, but those of Pt's alloys with Cr or Fe (CrPt₃, FePt, FePt₃ and Fe₃Pt) lay about as far below. r²SCAN puts grey tin, the reference for Sn, about 0.1 eV per atom too far below white tin, the metal (against the real difference in Mehl et al., arXiv:2010.07168). So a metal's formation energy can be about 0.1 eV too high for each Sn atom, as our fit to measured intermetallics also finds, with a wide scatter. That changes its energy above the hull only where elemental Sn is a competing phase.", "r²SCAN can give a metal moments that are too large, or that the real one lacks, and can choose the wrong order."], "values": {"formation_energy_eV_per_atom": -0.363, "energy_above_hull_meV_per_atom": 50, "cohesive_energy_eV_per_atom": 4.59, "band_gap_eV": 0.0, "states_at_fermi_level_per_eV_per_atom": 0.31, "unenhanced_sommerfeld_coefficient_mJ_per_K2_per_mol_of_atoms": 0.74, "density_g_per_cm3": 5.66, "volume_Å3_per_atom": 17.01, "magnetic_order": "ferromagnetic", "kind_of_order_is_decided_in_this_method": true, "net_moment_μB_per_formula_unit": 1.75, "formation_energy_with_spin_orbit_eV_per_atom": -0.364, "band_gap_with_spin_orbit_eV": 0.0, "states_at_fermi_level_with_spin_orbit_per_eV_per_atom": 0.32, "dimensions_of_bonding": 3, "is_polar": false, "nearest_neighbours_Å": {"Sc–Co": 2.69, "Sc–Sn": 3.09}, "neighbours": {"Sc1": "8 Co at 2.75 Å and 6 Sc (2 at 3.10 and 4 at 3.20 Å)", "Sc2": "8 Co (4 at 2.74 and 4 at 2.80 Å) and 6 Sc (1 at 3.08, 1 at 3.10 and 4 at 3.20 Å)", "Sc3": "4 Co at 2.69 Å, 5 Sc (1 at 3.08 and 4 at 3.20 Å) and 4 Sn at 3.09 Å", "Co1": "8 Sc (4 at 2.74 and 4 at 2.75 Å) and 6 Co (1 at 3.13, 1 at 3.17 and 4 at 3.20 Å)", "Co2": "8 Sc (4 at 2.69 and 4 at 2.80 Å) and 5 Co (1 at 3.17 and 4 at 3.20 Å)", "Sn": "8 Sc at 3.09 Å and 4 Sn at 3.20 Å"}, "shortest_distances_of_other_pairs_Å": {"Co–Sn": 3.54}, "lowest_mixture_of_other_formulas": [{"formula": "ScCo", "space_group": "Pm-3m", "share_of_atoms": 0.533, "formation_energy_eV_per_atom": -0.295, "structure_is_from": "the Materials Project"}, {"formula": "Sc5Sn3", "space_group": "P6_3/mcm", "share_of_atoms": 0.267, "formation_energy_eV_per_atom": -0.753, "structure_is_from": "the Materials Project"}, {"formula": "ScCo2", "space_group": "Fd-3m", "share_of_atoms": 0.2, "formation_energy_eV_per_atom": -0.275, "structure_is_from": "the Materials Project"}], "energy_above_that_mixture_meV_per_atom": 50}, "structure": {"cell": {"a": 3.204, "c": 16.566}, "sites": [["Sc", "1a", 0, 0, 0], ["Sc", "2g", 0, 0, 0.1873], ["Sc", "2g", 0, 0, 0.3732], ["Co", "2h", 0.5, 0.5, 0.0945], ["Co", "2h", 0.5, 0.5, 0.2861], ["Sn", "1d", 0.5, 0.5, 0.5]], "relaxed_in": "r²SCAN", "before_relaxation": {"source": "a calculated one from the Alexandria database", "space_group": "P4/mmm", "cell": {"a": 3.099, "c": 17.387}, "sites": [["Sc", "1a", 0, 0, 0], ["Sc", "2g", 0, 0, 0.1826], ["Sc", "2g", 0, 0, 0.3642], ["Co", "2h", 0.5, 0.5, 0.0906], ["Co", "2h", 0.5, 0.5, 0.2748], ["Sn", "1d", 0.5, 0.5, 0.5]]}}, "run_times": {"relaxation_and_ground_state": ["The learned potential PET-OMat, first guess at the structure, which DFT may not use (10 atoms): 10 s on 4 vCPUs (AMD EPYC).", "r²SCAN single point, 2 runs (10 atoms, spin-polarised): 23 s (64 k-points) and 55 s (288 k-points, light settings) on 4 vCPUs (AMD EPYC).", "r²SCAN single point, 4 runs (20 atoms, 144 k-points, spin-polarised, light settings): 26 s to 4.0 min each on 16 vCPUs (AMD EPYC), summing to 7.0 min.", "r²SCAN relaxation, 3 runs (spin-polarised): from 19 s (10 atoms, 484 k-points, 5 steps) to 70 s (20 atoms, 128 k-points, 7 steps) on 16 vCPUs, summing to 1.9 min.", "r²SCAN single point, 7 runs (10 atoms): from 14 s (288 k-points, light settings) to 38 s (484 k-points, spin-polarised) on 4 vCPUs (AMD EPYC), summing to 3.0 min.", "r²SCAN single point, 19 runs (spin-polarised): from 12 s (20 atoms, 144 k-points, light settings) to 45 s (20 atoms, 256 k-points) on 16 vCPUs (AMD EPYC), summing to 6.9 min.", "r²SCAN single point with band energies (10 atoms, 484 k-points, bands at 145 k-points, spin-polarised): 20 s on 16 vCPUs (AMD EPYC).", "r²SCAN single point with density of states (10 atoms, 100 k-points, 800-point k-mesh for the density of states, spin-polarised): 10 s on 16 vCPUs (Intel Xeon).", "r²SCAN+SOC single point with density of states (10 atoms, 100 k-points, 800-point k-mesh for the density of states): 41 s on 16 vCPUs (AMD EPYC).", "Together these used 4.8 vCPU-hours."]}}